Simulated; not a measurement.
{"formula": "Ba2GaSi3", "space_group": "Fmmm", "property": "relaxed structure and formation energy", "method": {"name": "r²SCAN", "program": "dft", "known_error": "On alloys and other crystals with few anions or none in our tests, it missed measured formation enthalpies by 0.05 eV per atom and volumes by 1.5% on average. Its competing phases and elements may have used any of our builds. Put on one zero, their energies agreed within 0.13 meV per atom in nine of ten, but about one magnetic run in fifty ended in another state."}, "notes": ["A learned potential took the relaxation's first steps, and DFT finished it. No distortion of lower symmetry was looked for, except any that an order of spins or orbitals brings, so the crystal may be unstable against one.", "The hull is built from a list of measured and predicted phases of these elements, in the same method. Most of those were relaxed by a learned potential and then loosely by DFT, which in a few left the potential's cell as it was.", "The states at the Fermi level are averaged over about 0.1 eV.", "A label such as Ba1 counts that element's sites, in the structure's order.", "The formation energy is relative to bcc Ba, α-Ga and diamond Si.", "Our list of phases has no other structure of this formula, so none was compared."], "values": {"formation_energy_eV_per_atom": -0.486, "energy_above_hull_meV_per_atom": 20, "cohesive_energy_eV_per_atom": 3.97, "band_gap_eV": 0.0, "states_at_fermi_level_per_eV_per_atom": 0.45, "unenhanced_sommerfeld_coefficient_mJ_per_K2_per_mol_of_atoms": 1.06, "density_g_per_cm3": 4.61, "volume_Å3_per_atom": 25.75, "magnetic_order": "none", "dimensions_of_bonding": 3, "is_polar": false, "nearest_neighbours_Å": {"Si–Si": 2.37, "Ga–Si": 2.43, "Ba–Si": 3.48, "Ba–Ga": 3.52}, "neighbours": {"Ba1": "4 Ga at 3.52 Å, 8 Si at 3.53 Å and 6 Ba at 4.16 Å", "Ba2": "10 Si (6 at 3.48 and 4 at 3.55 Å), 2 Ga at 3.54 Å and 6 Ba at 4.16 Å", "Ga": "3 Si at 2.43 Å and 6 Ba (4 at 3.52 and 2 at 3.54 Å)", "Si1": "2 Si at 2.37 Å, 1 Ga at 2.43 Å and 6 Ba (2 at 3.48 and 4 at 3.53 Å)", "Si2": "2 Si at 2.37 Å, 1 Ga at 2.43 Å and 6 Ba (2 at 3.48, 2 at 3.53 and 2 at 3.55 Å)"}, "lowest_mixture_of_other_formulas": [{"formula": "BaSi2", "space_group": "Pnma", "share_of_atoms": 0.5, "formation_energy_eV_per_atom": -0.456, "structure_is_from": "the Materials Project"}, {"formula": "BaGaSi", "space_group": "P-6m2", "share_of_atoms": 0.5, "formation_energy_eV_per_atom": -0.555, "structure_is_from": "the Materials Project"}], "energy_above_that_mixture_meV_per_atom": 20}, "structure": {"cell": {"a": 8.322, "b": 10.302, "c": 14.416}, "sites": [["Ba", "8f", 0.25, 0.25, 0.25], ["Ba", "8h", 0, 0.247, 0], ["Ga", "8i", 0, 0, 0.3335], ["Si", "8i", 0, 0, 0.1647], ["Si", "16n", 0.247, 0, 0.0823]], "relaxed_in": "r²SCAN", "before_relaxation": {"source": "a calculated one from the Alexandria database", "space_group": "Fmmm", "cell": {"a": 8.403, "b": 10.267, "c": 14.538}, "sites": [["Ba", "8f", 0.25, 0.25, 0.25], ["Ba", "8h", 0, 0.2465, 0], ["Ga", "8i", 0, 0, 0.3336], ["Si", "8i", 0, 0, 0.1642], ["Si", "16n", 0.2464, 0, 0.082]]}}, "notes_on_the_results": {"notes": ["The relaxed crystal is itself among the listed phases, one from Alexandria.", "No lower state came from starting with parallel or opposed spins."]}, "run_times": {"relaxation_and_ground_state": ["The learned potential PET-MAD, first guess at the structure, which DFT may not use (12 atoms): 13 s on 4 vCPUs (AMD EPYC).", "r²SCAN single point, 6 runs (12 atoms): from 11 s (144 k-points, light settings) to 22 s (128 k-points, spin-polarised, light settings) on 4 vCPUs (AMD EPYC), summing to 1.7 min.", "r²SCAN single point, 5 runs: from 7 s (12 atoms, 288 k-points) to 15 s (24 atoms, 64 k-points, spin-polarised, light settings) on 16 vCPUs (AMD EPYC), summing to 61 s.", "r²SCAN relaxation, 2 runs (12 atoms): 9 s (147 k-points, 5 steps) and 12 s (288 k-points, 4 steps) on 16 vCPUs (AMD EPYC).", "r²SCAN single point with band energies (12 atoms, 144 k-points, bands at 137 k-points): 13 s on 16 vCPUs (AMD EPYC).", "Together these used 33 vCPU-minutes."]}}